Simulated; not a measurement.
{"formula": "Cs3CdH5", "space_group": "I4/mcm", "property": "infrared spectrum", "method": {"name": "r²SCAN, from the harmonic vibrations at Γ and the Born charges", "program": "dft", "known_error": "In our tests of r²SCAN on 200 measured infrared and Raman lines of 41 crystals, half of the frequencies were within 1.6% and nine in ten within 7%, soft ones worst, but no intensity was compared with a measurement."}, "notes": ["By symmetry, the optical modes are 3A1g + 2B1g + 4B2g + 6Eg, seen in Raman spectra alone; 5A2u + 8Eu, seen in infrared spectra alone; and 2A1u + 3A2g + 3B1u + B2u, seen in neither.", "Only a few kinds of bond are examined in naming a mode's motion, so it may also stretch others.", "The lines are at their harmonic, transverse frequencies. Stability away from Γ wasn't calculated. Intensities are areas, averaged over directions and for a mole of the formula as it's written. A relative one has the largest as 100, and is null where symmetry forbids the line. Brackets give the direction of the field that is absorbed. Only the main shares of the kinetic energy are given.", "The remaining notes are on the crystal's structure and ground state.", "The gap in r²SCAN is typically 20 to 30% too narrow, by our tests."], "structure": {"cell": {"a": 8.376, "c": 12.7}, "sites": [["Cs", "4a", 0, 0, 0.25], ["Cs", "8h", 0.1797, 0.6797, 0], ["Cd", "4b", 0, 0.5, 0.25], ["H", "4c", 0, 0, 0], ["H", "16l", 0.1243, 0.6243, 0.3365]], "relaxed_in": "r²SCAN", "starting_structure": "a calculated one from the Materials Project"}, "values": {"infrared_active_lines": 13, "strongest_line_cm-1": 498, "its_intensity_km_per_mol": 5089, "total_intensity_km_per_mol": 12416, "highest_polar_longitudinal_frequency_cm-1": 1364, "lines": [{"frequency_cm-1": 27, "symmetry": "Eg", "relative_intensity": null, "raman_active": true, "kinetic_energy": "Cs 85%"}, {"frequency_cm-1": 40, "symmetry": "Eg", "relative_intensity": null, "raman_active": true, "kinetic_energy": "Cs 74%, Cd 25%"}, {"frequency_cm-1": 40, "symmetry": "Eu (⊥ c)", "relative_intensity": 0, "raman_active": false, "kinetic_energy": "Cs 97%"}, {"frequency_cm-1": 45, "symmetry": "A2g", "relative_intensity": null, "raman_active": false, "kinetic_energy": "Cs 100%"}, {"frequency_cm-1": 50, "symmetry": "B1g", "relative_intensity": null, "raman_active": true, "kinetic_energy": "Cs 100%"}, {"frequency_cm-1": 51, "symmetry": "B1u", "relative_intensity": null, "raman_active": false, "kinetic_energy": "Cs 100%"}, {"frequency_cm-1": 51, "symmetry": "B2g", "relative_intensity": null, "raman_active": true, "kinetic_energy": "Cs 62%, Cd 37%"}, {"frequency_cm-1": 55, "symmetry": "A1g", "relative_intensity": null, "raman_active": true, "kinetic_energy": "Cs 100%"}, {"frequency_cm-1": 55, "symmetry": "A2u (∥ c)", "relative_intensity": 0, "raman_active": false, "kinetic_energy": "Cs 88%"}, {"frequency_cm-1": 55, "symmetry": "Eu (⊥ c)", "relative_intensity": 0, "raman_active": false, "kinetic_energy": "Cs 82%, Cd 18%"}, {"frequency_cm-1": 72, "symmetry": "A2g", "relative_intensity": null, "raman_active": false, "kinetic_energy": "Cs 100%"}, {"frequency_cm-1": 73, "symmetry": "Eu (⊥ c)", "relative_intensity": 2, "raman_active": false, "kinetic_energy": "Cd 55%, Cs 43%", "motion": "shifts CdH₄ groups"}, {"frequency_cm-1": 74, "symmetry": "Eg", "relative_intensity": null, "raman_active": true, "kinetic_energy": "Cd 59%, Cs 40%", "motion": "shifts CdH₄ groups"}, {"frequency_cm-1": 84, "symmetry": "A2u (∥ c)", "relative_intensity": 1, "raman_active": false, "kinetic_energy": "Cd 64%, Cs 34%", "motion": "shifts CdH₄ groups"}, {"frequency_cm-1": 89, "symmetry": "B2g", "relative_intensity": null, "raman_active": true, "kinetic_energy": "Cd 61%, Cs 38%", "motion": "shifts CdH₄ groups"}, {"frequency_cm-1": 259, "symmetry": "Eu (⊥ c)", "relative_intensity": 0, "raman_active": false, "kinetic_energy": "H 100%", "motion": "turns CdH₄ groups"}, {"frequency_cm-1": 269, "symmetry": "B2u", "relative_intensity": null, "raman_active": false, "kinetic_energy": "H 100%", "motion": "turns CdH₄ groups"}, {"frequency_cm-1": 277, "symmetry": "A2g", "relative_intensity": null, "raman_active": false, "kinetic_energy": "H 100%", "motion": "turns CdH₄ groups"}, {"frequency_cm-1": 295, "symmetry": "Eg", "relative_intensity": null, "raman_active": true, "kinetic_energy": "H 99%", "motion": "turns CdH₄ groups"}, {"frequency_cm-1": 431, "symmetry": "A2u (∥ c)", "relative_intensity": 39, "raman_active": false, "kinetic_energy": "H 99%"}, {"frequency_cm-1": 489, "symmetry": "A2u (∥ c)", "relative_intensity": 19, "raman_active": false, "kinetic_energy": "H 98%", "motion": "bends CdH₄ groups"}, {"frequency_cm-1": 498, "symmetry": "Eu (⊥ c)", "relative_intensity": 100, "raman_active": false, "kinetic_energy": "H 98%", "motion": "bends CdH₄ groups"}, {"frequency_cm-1": 520, "symmetry": "A1u", "relative_intensity": null, "raman_active": false, "kinetic_energy": "H 100%"}, {"frequency_cm-1": 532, "symmetry": "B2g", "relative_intensity": null, "raman_active": true, "kinetic_energy": "H 98%", "motion": "bends CdH₄ groups"}, {"frequency_cm-1": 538, "symmetry": "Eu (⊥ c)", "relative_intensity": 9, "raman_active": false, "kinetic_energy": "H 100%"}, {"frequency_cm-1": 539, "symmetry": "Eg", "relative_intensity": null, "raman_active": true, "kinetic_energy": "H 98%", "motion": "bends CdH₄ groups"}, {"frequency_cm-1": 555, "symmetry": "B1u", "relative_intensity": null, "raman_active": false, "kinetic_energy": "H 100%", "motion": "bends CdH₄ groups"}, {"frequency_cm-1": 559, "symmetry": "B1g", "relative_intensity": null, "raman_active": true, "kinetic_energy": "H 100%", "motion": "bends CdH₄ groups"}, {"frequency_cm-1": 611, "symmetry": "A1g", "relative_intensity": null, "raman_active": true, "kinetic_energy": "H 100%", "motion": "bends CdH₄ groups"}, {"frequency_cm-1": 636, "symmetry": "A1u", "relative_intensity": null, "raman_active": false, "kinetic_energy": "H 100%", "motion": "bends CdH₄ groups"}, {"frequency_cm-1": 644, "symmetry": "Eu (⊥ c)", "relative_intensity": 0, "raman_active": false, "kinetic_energy": "H 100%"}, {"frequency_cm-1": 1307, "symmetry": "Eg", "relative_intensity": null, "raman_active": true, "kinetic_energy": "H 99%", "motion": "stretches Cd–H antisymmetrically"}, {"frequency_cm-1": 1311, "symmetry": "Eu (⊥ c)", "relative_intensity": 45, "raman_active": false, "kinetic_energy": "H 99%", "motion": "stretches Cd–H antisymmetrically"}, {"frequency_cm-1": 1319, "symmetry": "A2u (∥ c)", "relative_intensity": 28, "raman_active": false, "kinetic_energy": "H 99%", "motion": "stretches Cd–H antisymmetrically"}, {"frequency_cm-1": 1325, "symmetry": "B2g", "relative_intensity": null, "raman_active": true, "kinetic_energy": "H 99%", "motion": "stretches Cd–H antisymmetrically"}, {"frequency_cm-1": 1390, "symmetry": "A1g", "relative_intensity": null, "raman_active": true, "kinetic_energy": "H 100%", "motion": "stretches Cd–H symmetrically"}, {"frequency_cm-1": 1393, "symmetry": "B1u", "relative_intensity": null, "raman_active": false, "kinetic_energy": "H 100%", "motion": "stretches Cd–H symmetrically"}]}, "ground_state": {"method": "r²SCAN", "program": "dft", "energy_above_hull_meV_per_atom": 0, "magnetic_order": "none"}, "notes_on_the_results": {"notes": ["The Born charges, as means over directions and each element's atoms, are 1.15 for Cs, 1.01 for Cd and −0.89 for H."]}, "run_times": {"this_property": ["r²SCAN DFPT Γ-point phonons, permittivity and Born charges with their ground state (18 atoms, 3×3×3 k-mesh, further k-points of its own for the field's response): 31 s on 16 vCPUs (AMD EPYC)."]}}